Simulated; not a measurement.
{"property": "hyperfine couplings of a paramagnetic defect, as ESR and ENDOR would see them", "host": "diamond", "formula": "C", "defect": "Rh on a site of C", "symbol": "Rh_C", "charge": 0, "spin_S": "1/2", "method": "Every coupling is calculated by DFT, and not measured, in the plane-wave PAW program VASP 6.6.1 (a patched build), with the tensors as in Szász, Hornos, Marsman and Gali (Phys. Rev. B 88, 075202). Each is under its method's name: the screened hybrid HSE06; DD-PBE0, an unscreened hybrid with a share of 1/ε∞ = 0.173 of exact exchange (with ε∞ from r²SCAN in our DFT code); the meta-GGA r²SCAN; or the GGA PBEsol. With less exact exchange a trapped carrier tends to spread further. The cell has 216 sites, on r²SCAN's lattice from our DFT code, with the Γ point alone, a cutoff of 400 eV and the PAW files C and Rh_sv_GW. The starting structure and the spin came from an earlier search over sites, shapes and spins, in r²SCAN and HSE06 in our DFT code. HSE06 relaxed it at that spin, aiming at forces under 0.05 eV/Å. Each method was then made self-consistent at that one structure and spin, from HSE06's orbitals. The contact term includes VASP's perturbative term for the core's polarisation at C and Rh, which VASP finds with a GGA's potential in every method. The calculation is scalar-relativistic, with no spin–orbit coupling, and so has no g shift and no orbital term. It has no vibrations either. Nuclear spins, moments and abundances are from EasySpin's table, after Stone (IAEA INDC(NDS)-0658 and 0650).", "lab_check": "For transition-metal guests' own nuclei, the method missed its check against 28 measured couplings: HSE06's median error in a coupling's size was 39%, with 8 within 30%. DD-PBE0's was 39%, r²SCAN's 51% and PBEsol's 48%. Even the 16 d³ and d⁵ ions of V to Fe, which have little orbital moment, were all too small in size in HSE06, by 30 to 57%. The 5 d⁷ and d⁸ ions of Co, Ni and Cu, whose orbital term is left out, were all too large, by 15 to 216%. For nuclei other than transition-metal guests' own, the method passed its check against 73 measured couplings of 45 centres: HSE06's median error in a coupling's size was 7%, with 65 within 30%. DD-PBE0's was 7%, r²SCAN's 10% and PBEsol's 19%. HSE06's median error in 16 measured quadrupole couplings' sizes was 8%, and 58 of 71 centres had the point group of their source's model. Signs weren't checked, and many of the measured values were read from abstracts or from others' tables. Another 8 measured centres have no finished calculation.", "known_error": "In tests in HSE06 on a few centres, the largest coupling of the atom with the most spin changed by up to 7% in a cell twice as large (5 centres, in SiC, AlN, Si₃N₄ and HfO₂), by up to 3% with a higher cutoff and finer grids (9 centres), and by under 1% when relaxed further (10). In the first two of those tests, weaker couplings changed by up to 11% and 6%. All of those were at the Γ point. For five more centres in smaller cells of InGaZnO₄, In₂O₃ and ZnO, three of them at a mean-value point, the higher cutoff and finer grids changed none by over 4%. In narrower gaps the spin reaches further, and the errors are larger: for Se⁺ in Si, in PBEsol, 512 sites on a mesh changed the nearest Si's coupling by about 20%, and a weaker one by over a factor of two. Each PAW file was tested on a few small radicals or free ions, against all-electron X2C in PySCF in the same functional, with the coupling's operator by our own code. Each isotope below has VASP's error in a for the worst test with s-like spin, and for the worst with pure p or d spin, whose a comes from polarisation alone, where there was such a test. Those errors are percentages of the all-electron HSE06 value, and a positive one lies on the side away from zero. With p or d spin, much of r²SCAN's and PBEsol's difference from HSE06 in a is this error in the core's treatment, so b and the atoms' spins compare the functionals more fairly. The field gradients weren't tested in that way. Quadrupole couplings of B, Zn, Ga, Ge and In may be somewhat off. Searching 47 defects again, with three times the random moves, found a state that was over 0.1 eV lower at 5 of their 154 stable charges (3%), all in oxides.", "definitions": "Couplings are for H = S·A·I, with the state's whole spin S, and include the sign of the isotope's magnetic moment. The isotropic part a is the contact term. The axial part b is half of the dipolar principal value of largest size, so an axial tensor has a + 2b along its axis and a − b across it. At g = 2, 28.0 MHz splits a line by 1 mT. Vzz is the electric field gradient's principal value of largest size, and η is |Vxx − Vyy|/|Vzz|. In the methods other than HSE06, b and Vzz are from the principal values whose axes lie nearest to HSE06's. An atom's spin is the net spin, in electrons, of all the space that is nearer to it than to any other atom, so a vacancy's is shared among its neighbours. The parts by angular momentum are those within its PAW sphere, which misses much of a diffuse orbital and can take in some of a neighbour's. Places are in Å from the defect's middle. They and the axes are in the Cartesian frame of the primitive cell below. A small v is a vacancy.", "notes": ["Spin lies in the d shell of Rh. Except in high-spin d⁵ and octahedral d³, the missing orbital term can change its couplings by up to a factor of three, or even their sign.", "A list of an atom's neighbours stops at twelve, so more can lie within its range of lengths."], "structure_in_HSE06": {"in_words": "One Rh lies on a 4-fold site of C, with 12 C at 1.83 to 2.57 Å.", "atoms_as_element_x_y_z_spin": ["Rh 0.00 0.00 0.00 0.29", "C 1.12 -1.12 -0.92 0.03", "C 1.11 0.92 1.12 0.03", "C -0.92 -1.11 1.12 0.03", "C -1.06 1.06 -1.05 0.33"]}, "spin_on_all_atoms_by_element": {"HSE06": {"C": 0.71, "Rh": 0.29}, "DD-PBE0": {"C": 0.72, "Rh": 0.28}, "r²SCAN": {"C": 0.73, "Rh": 0.27}, "PBEsol": {"C": 0.73, "Rh": 0.27}}, "isotopes": {"¹⁰³Rh": {"I": "1/2", "γ/2π_MHz/T": -1.348, "natural_abundance_percent": 100.0, "tests_on_radicals": {"with pure d spin": {"all_electron_a_in_HSE06_MHz": 95.3, "VASP's_error_percent": {"HSE06": 2, "r²SCAN": 7, "PBEsol": 1}}}}, "¹³C": {"I": "1/2", "γ/2π_MHz/T": 10.708, "natural_abundance_percent": 1.07, "tests_on_radicals": {"with s-like spin": {"all_electron_a_in_HSE06_MHz": 288, "VASP's_error_percent": {"HSE06": 1, "r²SCAN": 9, "PBEsol": 5}}, "with pure p spin": {"all_electron_a_in_HSE06_MHz": 83.2, "VASP's_error_percent": {"HSE06": 5, "r²SCAN": 40, "PBEsol": 19}}, "VASP's_error_in_b_in_HSE06_percent": 3}}}, "about_the_shells": "No symmetry was imposed on the runs. The approximate point group has those of the crystal's operations that keep the nearby atoms within 0.07 Å (0.2 Å in a flexible network, if its bonds match), and the main spins and their couplings within 15%, in HSE06 or on a mesh if one was run. Spins and tensors are averaged over it, since the supercell and its k-point often have less symmetry than the defect. Where they split like nuclei by more than that, the group found is too low. A shell is the nuclei of one element that lie about as far from the defect's middle and whose principal values match within about 5% of the largest, by symmetry or by chance. Its values are their mean, and its place, neighbours and axis are those of one of them. Only the defect's own atoms, those with the most spin and the most strongly coupled are given, and none that lies nearly as close to the defect's image in the next cell. The values are for one frozen structure, whose spin can be gathered on fewer atoms than ESR finds. A real centre that hops or tunnels between like distortions shows their average, and one on another of the host's sites may differ.", "approximate_point_group": "C3v", "shells": [{"nucleus": "¹⁰³Rh", "count": 1, "role": "the defect's own", "place_Å": "0.00 0.00 0.00", "from_the_nearest_atom_with_the_most_spin_Å": 1.83, "neighbours": "12 C at 1.83 to 2.57 Å", "spin_on_each_atom": {"HSE06": 0.288, "DD-PBE0": 0.284, "r²SCAN": 0.271, "PBEsol": 0.265}, "spin_in_its_sphere_in_HSE06": {"s": 0.002, "p": 0.095, "d": 0.186}, "isotropic_a_MHz": {"HSE06": -8.56, "DD-PBE0": -9.26, "r²SCAN": -4.92, "PBEsol": -14.1}, "core's_part_of_a_in_HSE06_MHz": 5.41, "axial_b_MHz": {"HSE06": -36.5, "DD-PBE0": -35.6, "r²SCAN": -34.0, "PBEsol": -33.0}, "principal_values_in_HSE06_MHz": [-81.6, 28.0, 28.0], "axis_of_b_in_HSE06": "0.58 -0.58 0.58"}, {"nucleus": "¹³C", "count": 1, "role": "the one with the most spin in HSE06", "place_Å": "-1.06 1.06 -1.05", "neighbours": "3 C at 1.49 Å and 1 Rh at 1.83 Å", "spin_on_each_atom": {"HSE06": 0.333, "DD-PBE0": 0.324, "r²SCAN": 0.336, "PBEsol": 0.296}, "spin_in_its_sphere_in_HSE06": {"s": 0.014, "p": 0.221}, "isotropic_a_MHz": {"HSE06": 51.0, "DD-PBE0": 44.8, "r²SCAN": 70.8, "PBEsol": 32.7}, "core's_part_of_a_in_HSE06_MHz": -51.7, "axial_b_MHz": {"HSE06": 42.5, "DD-PBE0": 41.5, "r²SCAN": 44.5, "PBEsol": 37.6}, "principal_values_in_HSE06_MHz": [136, 8.48, 8.48], "axis_of_b_in_HSE06": "0.58 -0.58 0.58"}, {"nucleus": "¹³C", "count": 3, "place_Å": "-2.65 0.82 -2.64", "from_the_nearest_atom_with_the_most_spin_Å": 2.26, "neighbours": "4 C at 1.52 to 1.55 Å", "spin_on_each_atom": {"HSE06": 0.028, "DD-PBE0": 0.028, "r²SCAN": 0.029, "PBEsol": 0.029}, "spin_in_its_sphere_in_HSE06": {"s": 0.005, "p": 0.014}, "isotropic_a_MHz": {"HSE06": 38.2, "DD-PBE0": 38.0, "r²SCAN": 42.1, "PBEsol": 38.4}, "core's_part_of_a_in_HSE06_MHz": -2.35, "axial_b_MHz": {"HSE06": 3.09, "DD-PBE0": 3.07, "r²SCAN": 3.19, "PBEsol": 2.99}, "principal_values_in_HSE06_MHz": [44.4, 35.2, 35.1], "axis_of_b_in_HSE06": "0.61 -0.51 0.61"}, {"nucleus": "¹³C", "count": 3, "place_Å": "-1.77 -0.05 -1.75", "from_the_nearest_atom_with_the_most_spin_Å": 1.49, "neighbours": "4 C at 1.49 to 1.56 Å and 1 Rh at 2.49 Å", "spin_on_each_atom": {"HSE06": 0.0, "DD-PBE0": 0.002, "r²SCAN": -0.001, "PBEsol": 0.008}, "spin_in_its_sphere_in_HSE06": {"s": -0.003, "p": -0.012}, "isotropic_a_MHz": {"HSE06": -17.2, "DD-PBE0": -15.3, "r²SCAN": -16.4, "PBEsol": -10.2}, "core's_part_of_a_in_HSE06_MHz": 2.44, "axial_b_MHz": {"HSE06": 0.68, "DD-PBE0": 0.64, "r²SCAN": 0.59, "PBEsol": 0.57}, "principal_values_in_HSE06_MHz": [-18.4, -17.3, -15.8], "axis_of_b_in_HSE06": "-0.34 0.87 -0.34"}, {"nucleus": "¹³C", "count": 3, "place_Å": "1.90 -1.90 0.08", "from_the_nearest_atom_with_the_most_spin_Å": 4.34, "neighbours": "4 C at 1.48 to 1.55 Å", "spin_on_each_atom": {"HSE06": 0.017, "DD-PBE0": 0.017, "r²SCAN": 0.016, "PBEsol": 0.018}, "spin_in_its_sphere_in_HSE06": {"s": 0.002, "p": 0.005}, "isotropic_a_MHz": {"HSE06": 11.1, "DD-PBE0": 11.0, "r²SCAN": 11.3, "PBEsol": 10.5}, "core's_part_of_a_in_HSE06_MHz": -0.89, "axial_b_MHz": {"HSE06": 1.57, "DD-PBE0": 1.57, "r²SCAN": 1.55, "PBEsol": 1.54}, "principal_values_in_HSE06_MHz": [14.2, 9.67, 9.35], "axis_of_b_in_HSE06": "0.60 -0.60 0.53"}, {"nucleus": "¹³C", "count": 3, "place_Å": "2.78 -2.78 -0.81", "from_the_nearest_atom_with_the_most_spin_Å": 5.44, "neighbours": "4 C at 1.52 to 1.55 Å", "spin_on_each_atom": {"HSE06": 0.009, "DD-PBE0": 0.009, "r²SCAN": 0.009, "PBEsol": 0.009}, "spin_in_its_sphere_in_HSE06": {"s": 0.001, "p": 0.005}, "isotropic_a_MHz": {"HSE06": 11.0, "DD-PBE0": 11.2, "r²SCAN": 12.8, "PBEsol": 12.3}, "core's_part_of_a_in_HSE06_MHz": -0.86, "axial_b_MHz": {"HSE06": 1.12, "DD-PBE0": 1.12, "r²SCAN": 1.18, "PBEsol": 1.13}, "principal_values_in_HSE06_MHz": [13.2, 9.92, 9.78], "axis_of_b_in_HSE06": "-0.63 0.63 0.46"}, {"nucleus": "¹³C", "count": 3, "place_Å": "0.07 3.51 -3.50", "from_the_nearest_atom_with_the_most_spin_Å": 3.65, "neighbours": "4 C at 1.52 to 1.54 Å", "spin_on_each_atom": {"HSE06": 0.007, "DD-PBE0": 0.007, "r²SCAN": 0.008, "PBEsol": 0.008}, "spin_in_its_sphere_in_HSE06": {"s": 0.001, "p": 0.004}, "isotropic_a_MHz": {"HSE06": 7.89, "DD-PBE0": 7.91, "r²SCAN": 9.2, "PBEsol": 8.0}, "core's_part_of_a_in_HSE06_MHz": -0.83, "axial_b_MHz": {"HSE06": 1.09, "DD-PBE0": 1.09, "r²SCAN": 1.21, "PBEsol": 1.11}, "principal_values_in_HSE06_MHz": [10.1, 6.84, 6.76], "axis_of_b_in_HSE06": "0.45 0.63 -0.63"}, {"nucleus": "¹³C", "count": 3, "place_Å": "1.12 -1.12 -0.92", "from_the_nearest_atom_with_the_most_spin_Å": 3.09, "neighbours": "3 C at 1.48 to 1.52 Å and 1 Rh at 1.83 Å", "spin_on_each_atom": {"HSE06": 0.029, "DD-PBE0": 0.029, "r²SCAN": 0.029, "PBEsol": 0.031}, "spin_in_its_sphere_in_HSE06": {"p": 0.009}, "isotropic_a_MHz": {"HSE06": -0.07, "DD-PBE0": 0.01, "r²SCAN": 1.59, "PBEsol": 0.66}, "core's_part_of_a_in_HSE06_MHz": -2.26, "axial_b_MHz": {"HSE06": 2.87, "DD-PBE0": 2.92, "r²SCAN": 2.99, "PBEsol": 3.02}, "principal_values_in_HSE06_MHz": [5.67, -3.36, -2.54], "axis_of_b_in_HSE06": "0.69 -0.69 -0.23"}], "agreement_between_methods": {"about": "Each is against HSE06. The overlap is 1 − Σ|s − s′|/Σ(|s| + |s′|) over all atoms, and is 1 where their spins are the same. The counts and the mean are over the shells above that have a principal value of 5 MHz or more in HSE06, and the mean is of the changes' sizes, in the principal value whose axis lies nearest to that of HSE06's largest.", "DD-PBE0": {"overlap_of_the_atoms'_spins": 0.99, "shells_with_the_same_sign_of_a": "7 of 8", "same_strongest_shell": true, "mean_change_in_the_largest_principal_value_percent": 3}, "r²SCAN": {"overlap_of_the_atoms'_spins": 0.97, "shells_with_the_same_sign_of_a": "7 of 8", "same_strongest_shell": true, "mean_change_in_the_largest_principal_value_percent": 13}, "PBEsol": {"overlap_of_the_atoms'_spins": 0.94, "shells_with_the_same_sign_of_a": "7 of 8", "same_strongest_shell": true, "mean_change_in_the_largest_principal_value_percent": 11}}, "host_crystal": {"space_group": "Fd-3m", "primitive_cell_Å": ["0.0000 1.7799 -1.7799", "-1.7799 -1.7799 0.0000", "0.0000 1.7799 1.7799"], "supercell_matrix": [[-3, 0, 3], [-3, 0, -3], [-3, -6, -3]], "nearest_image_Å": 10.7}, "run_times": ["a rough start in PBEsol or PBEsol+U, an HSE06 relaxation, and the couplings in HSE06 and then in the three other methods, in VASP (216 atoms): 5,083 s on 16 vCPUs (AMD EPYC)."]}